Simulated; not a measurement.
{"formula": "Y6SiS4", "space_group": "Cmcm", "property": "magnetic ground state among collinear orders", "method": {"name": "r²SCAN", "program": "dft", "known_error": "On metals with no moment on V to Ni or in an f shell in our tests, it told rightly whether a magnet has a net moment or is an antiferromagnet in 4 of 7, gave moments to 7 of 18 that have no magnetic order, and made weak magnets' moments several times too large. Its competing phases and elements may have used any of our builds. Put on one zero, their energies agreed within 0.13 meV per atom in nine of ten, but about one magnetic run in fifty ended in another state."}, "notes": ["The moments are spins alone, and a site's is that within a sphere whose radius is about 0.4 of its atom's shortest bond.", "A label such as Y2 counts that element's sites, in the structure's order.", "The polarisation is averaged over about 0.1 eV.", "This is the lowest state found from ten collinear starts."], "caution": "Some of these results are doubtful; see the notes after them.", "structure": {"cell": {"a": 3.95, "b": 12.775, "c": 19.765}, "sites": [["Y", "4a", 0, 0, 0], ["Y", "4c", 0, 0.1698, 0.25], ["Y", "8f", 0, 0.2712, 0.5902], ["Y", "8f", 0, 0.4488, 0.1654], ["Si", "4c", 0, 0.8323, 0.25], ["S", "8f", 0, 0.0886, 0.1241], ["S", "8f", 0, 0.3606, 0.0387]], "relaxed_in": "r²SCAN", "starting_structure": "a calculated one from the Alexandria database"}, "values": {"magnetic_order": "ferromagnetic", "kind_of_order_is_decided_in_this_method": false, "net_moment_μB_per_formula_unit": 0.73, "magnetisation_T": 0.034, "site_moments_μB": {"Y2": 0.04, "Y3": 0.04, "Y4": 0.06}, "spin_polarisation_at_fermi_level_percent": 5}, "ground_state": {"method": "r²SCAN", "program": "dft", "energy_above_hull_meV_per_atom": 27}, "notes_on_the_results": {"notes": ["Its moments are too faint for the states to be ranked, so the kind of order isn't decided.", "The pairs that S bridges at over 140° are Y–S–Y at 5.53 Å (177 to 180°). DFT often gives a metal weak moments that the real one lacks, so this one's may not be real."]}}